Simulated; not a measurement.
{"material": "amorphous Si₆₉Ba₂₅Al₆ oxide", "nominal_atomic_percent": {"Al": 2.21, "Ba": 9.19, "O": 63.24, "Si": 25.37}, "how_its_cells_were_made": "The learned potential PET-MAD-S 1.6 cooled 6 melts of about 98 atoms (starting temperature 4000 to 4400 K) at 87 to 97 K/ps, with its pressure corrected to DFT's, to 45% of their starting temperature, and then to 300 K in a few ps. VASP, in r²SCAN+rVV10 without spin, then relaxed each glass's atoms and volume at 0 K. Springs kept the hot anions from pairing. So fast a quench leaves more disorder than a real glass has, and the composition may really crystallise or unmix.", "cells": 6, "density": {"method": "The volume that VASP's r²SCAN+rVV10 gave after the learned potential's quench.", "known_error": "It was 4% from the measured density (root mean square) in 45 oxide glasses and dense films.", "g_per_cm3": 3.19}, "thermal_conductivity": {"method": "Calculated by the harmonic theory of Allen and Feldman, in r²SCAN+rVV10 without spin, by our plane-wave PAW DFT code. That relaxed each cell's atoms again at its volume, to 0.003 eV/Å, and found its force constants by perturbation theory, at 500 eV and Γ. They were interpolated to 4×4×4 wavevectors, with the long-ranged forces of the Born charges. A mode's diffusivity sums its couplings to the others by the heat flux, and we gave that sum's delta function a Gaussian's standard deviation of 1.4 meV, which is four spacings of the lower half of the modes. The modes have Bose–Einstein statistics, and the structure is frozen at every temperature. Anharmonicity, the long free paths of sound waves, any electrons' heat and a film's interfaces are left out.", "known_error": "It usually reads low, and it failed its check on films. For about 55 bulk oxide glasses at room temperature, it gave a median 0.8 of the measured value, and 0.65 to 1.1 for eight in ten. About a quarter of those were measured as diffusivities, which we multiplied by our own heat capacities. For 19 oxide and nitride films the median was 0.8 too, but that range was 0.5 to 1.6, and it predicted the changes between one laboratory's films no better than assuming none. In–Zn and In–Ga–Zn oxides read 0.45 to 0.75, and no oxide of Hf or Zr could be checked. Other temperatures are nearly unchecked, and the cold values can be much lower still, as Si₃N₄'s was at 100 K.", "numerical_tests": "In tests on three to fourteen oxide cells each, other k-points, a higher cutoff or HSE06 moved the value at 300 K by under 2%. Twice the atoms moved Al₂O₃'s by 2%, and SiO₂'s by −1 ± 8%. VASP's force constants, with our own sum, agreed within 3% in two cells.", "cautions": ["Some of these results are doubtful; see the notes after them."], "at_300_k_w_per_m_k": 0.595, "its_standard_error_over_the_cells": 0.01, "by_cell_at_300_k_w_per_m_k": {"1": 0.624, "2": 0.569, "3": 0.629, "4": 0.573, "5": 0.628, "6": 0.548}, "thermal_diffusivity_at_300_k_mm2_per_s": 0.353, "by_temperature_w_per_m_k": {"100 K": 0.319, "150 K": 0.424, "200 K": 0.498, "250 K": 0.553, "300 K": 0.595, "400 K": 0.655, "500 K": 0.692, "600 K": 0.717}, "notes_on_the_results": {"cautions": ["In cell 2, some interpolated modes away from Γ are imaginary, and are left out."]}}, "minimum_thermal_conductivity": {"method": "Cahill and Pohl's formula, for comparison, with the speeds of sound from Voigt's averages of VASP's r²SCAN+rVV10 elastic constants. For those a learned potential proposed how the ions follow a strain.", "known_error": "For about 75 oxides and nitrides, the value at 300 K was a median 1.0 times the measured one, and 0.7 to 1.6 for eight in ten. Such cells' Young's moduli average about a fifth under the measured ones, so the speeds are probably a tenth low.", "longitudinal_and_transverse_speeds_km_per_s": [4.47, 2.58], "at_300_k_w_per_m_k": 0.78, "at_high_temperature_w_per_m_k": 0.85}, "thermodynamics": {"method": "Our harmonic sums over the same r²SCAN+rVV10 modes of our DFT code, at constant volume.", "known_error": "They weren't checked against measurements. They leave out anharmonicity, expansion, the glass transition and the configurational entropy.", "heat_capacity_j_per_g_k": {"100 K": 0.228, "150 K": 0.327, "200 K": 0.407, "250 K": 0.473, "300 K": 0.528, "400 K": 0.611, "500 K": 0.667, "600 K": 0.704}, "vibrational_entropy_at_300_k_j_per_k_and_mole_of_atoms": 17.9, "zero_point_energy_mev_per_atom": 91.8}, "vibrations": {"method": "Our sums over the same harmonic r²SCAN+rVV10 modes and Allen–Feldman diffusivities of our DFT code, with the cells pooled. A participation ratio is 1 where all atoms share a mode's energy equally.", "known_error": "They weren't checked against measurements. In four cells of various glasses, VASP's wavenumbers agreed within about 5 cm⁻¹ (root mean square). So small a cell describes the lowest band poorly, and overstates a localised mode's participation ratio.", "columns": ["per cent of the modes", "their mean diffusivity in mm²/s", "per cent of the conductivity at 300 K", "their mean participation ratio at Γ", "per cent of the infrared intensity at Γ, by the Born charges of every cell"], "by_wavenumber_per_cm": {"0 to 100": [11.4, 0.523, 26.1, 0.17, 1.0], "100 to 200": [13.9, 0.413, 24.3, 0.41, 2.5], "200 to 300": [11.8, 0.365, 16.9, 0.42, 2.4], "300 to 400": [11.6, 0.325, 13.2, 0.42, 4.1], "400 to 500": [12.0, 0.282, 10.2, 0.44, 11.1], "500 to 600": [4.8, 0.153, 1.9, 0.33, 2.4], "600 to 700": [4.8, 0.248, 2.4, 0.31, 3.2], "700 to 800": [6.4, 0.194, 2.1, 0.25, 6.1], "800 to 900": [2.7, 0.077, 0.3, 0.13, 4.7], "900 to 1000": [6.3, 0.115, 0.7, 0.13, 25.2], "1000 to 1100": [9.4, 0.208, 1.4, 0.22, 26.8], "1100 to 1200": [4.4, 0.238, 0.6, 0.13, 9.2], "1200 to 1300": [0.5, 0.047, 0.0, 0.03, 1.2]}}, "dielectric_response": {"method": "Perturbation theory in r²SCAN+rVV10 by our DFT code, on a shifted 2×2×2 mesh, with the ions' part from the harmonic modes at Γ. One soft mode can dominate that part in a cell, so these are medians over every cell.", "known_error": "These weren't themselves checked against measurements. In 356 oxide cells both constants were a median 2% above those of a method in VASP, whose static constant erred by about 25% against measured oxides. That one was 1.6 to 1.8 times too high for five of nine films with much La or Zr, and only 0.4 to 0.6 of the four highest measured constants, those of Nb₂O₅, SrTa₂O₆, LaLuO₃ and a bismuth borate.", "electronic_dielectric_constant": 2.44, "static_dielectric_constant": 7.19, "mean_born_charges_e": {"Al": 2.61, "Ba": 2.57, "O": -1.71, "Si": 3.11}}, "run_times": ["r²SCAN+rVV10 relaxation, perturbation theory with a field and Allen–Feldman sums in our DFT code, 6 runs (98 atoms): 421 to 523 s each on 16 vCPUs (AMD EPYC)."]}